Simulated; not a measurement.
{"formula": "RhSi2O(PO4)3", "space_group": "P321", "property": "large polarons", "method": {"name": "r²SCAN, by Fröhlich's model and Feynman's solution of it, from the band masses, the Born charges and the vibrations at Γ", "program": "dft", "known_error": "In our tests on six simple semiconductors and halides, the electrons' coupling lay within 20% of the value that follows from measurements in five (listed by Devreese, arXiv:cond-mat/0004497) and was half of it in CuCl (whose measured phonon we took from memory), and holes, edges of d or f bands and compounds of Pb, Bi or Po weren't tested."}, "notes": ["Masses are in electron masses, at the polar phonons' energy from each band edge, and α is the Fröhlich coupling. The model leaves out short-range forces, which can trap a carrier whatever its α.", "The remaining notes are on the crystal's structure and ground state.", "In our tests on compounds of Rh, Ir, Pd, Pt or Au with oxygen or a halogen, the gap in r²SCAN was typically 30 to 50% narrower than HSE06's, which may itself be too wide."], "values": {"electron_frohlich_coupling": null, "electron_polaron_binding_meV": null, "electron_polaron_mass_m_e": null, "hole_frohlich_coupling": 6.32, "hole_polaron_binding_meV": null, "hole_polaron_mass_m_e": null, "mean_longitudinal_polar_phonon_meV": 102}, "structure": {"cell": {"a": 8.124, "c": 8.752}, "sites": [["Rh", "2c", 0, 0, 0.2455], ["Si", "2d", "1/3", "2/3", 0.1343], ["Si", "2d", "1/3", "2/3", 0.4991], ["P", "3e", 0.2871, 0, 0], ["P", "3f", 0.7193, 0, 0.5], ["O", "2d", "1/3", "2/3", 0.3171], ["O", "6g", 0.0986, 0.8601, 0.3734], ["O", "6g", 0.1029, 0.2438, 0.8775], ["O", "6g", 0.1462, 0.4818, 0.0726], ["O", "6g", 0.153, 0.6755, 0.5693]], "relaxed_in": "r²SCAN", "starting_structure": "a calculated one from the Materials Project"}, "ground_state": {"method": "r²SCAN", "program": "dft", "energy_above_hull_meV_per_atom": 6, "magnetic_order": "none"}, "notes_on_the_results": {"notes": ["ε∞ is 2.72 and ε₀ is 4.83, and 1/ε∞ − 1/ε₀, as a mean over directions, is 0.161. The longitudinal polar modes that screen most lie between 53 and 158 meV.", "Electrons, at M: their bands are flat in some direction, so they have no mass, and the model doesn't apply.", "Holes, at K: the conductivity mass is 5.3, and α uses ⟨√m⟩² = 10. Summed over the polar modes, α is 6.32, and with a mean phonon of 103 meV the length √(ħ/2mω) is 1.9 Å. The polaron is bound by 735 meV, and its mass is 640. With the band's anisotropy, the coupling is taken to add to the polaron's mass as α = 10.15 would in a round band. By direction and band, the masses run from about 2.0 to 52 or more, so one mass stands for them only roughly. The polaron's binding and mass count as no value, since so strongly coupled a carrier may well trap itself and hop, which a large polaron's model doesn't describe."]}, "run_times": {"this_property": ["r²SCAN DFPT Γ-point phonons, permittivity and Born charges with their ground state (38 atoms, 36 k-points, further k-points of its own for the field's response): 5.1 min on 16 vCPUs (Intel Xeon).", "r²SCAN single point with band energies, 3 runs (38 atoms, 18 k-points): from 19 s (bands at 9 k-points) to 63 s (bands at 98 k-points) on 16 vCPUs, summing to 1.8 min.", "r²SCAN single point with band energies, 2 runs (38 atoms, 18 k-points): 26 s (bands at 1 k-point) and 31 s (bands at 4 k-points) on 4 vCPUs (Intel Xeon).", "Together these used 1.9 vCPU-hours."]}}